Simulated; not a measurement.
{"material": "amorphous Si₀.₆La₀.₄O₁.₈ on 4H-SiC", "family": "amorphous insulators on GaN and silicon carbide", "design": {"channel": "4H-SiC", "host": "Si", "guest": "La", "share": 0.4, "nitrogen": 0}, "what": "one cell of amorphous Si₀.₆La₀.₄O₁.₈", "formula": "La16O72Si24", "method": "Quenched from the melt with the learned potential PET-MAD, which also gave the vibrations, and relaxed with its cell in r²SCAN (our DFT code). The gap with vibrations is from one snapshot, so its difference from the gap at rest is noisy. A gap is at Γ. It passes over one filled level for every 20 anions, and up to as many empty ones that are spread over fewer than ten atoms. The optical permittivity is from r²SCAN in VASP.", "check_against_measurements": {"summary": "Barriers for holes were compared with 18 photoemission values from three groups, mostly of simple oxides on GaN. A change of insulator within one group's values was 0.63 eV off, against 1.03 eV for predicting no change, but among the metal oxides alone it was hardly better than predicting no change. Barriers for electrons failed the same check (1.6 eV off, no better than no change), and oxynitrides, the interface's own dipole and the other properties are unchecked.", "properties": {"barrier for holes": {"bar": "missed, with an error in a change of 0.63 eV, where 0.5 was allowed and predicting no change gives 1.03", "least_change_taken_as_resolved": "0.65 eV"}}, "failed": {"barrier for electrons": "an error in a change of 1.63 eV, against a bar of 0.50 and 1.60 for predicting no change"}}, "known_limit": "Against 12 measured cases on GaN and SiC, ten of this method's conduction edges were within about 0.8 eV, as often high as low. MgO's was about 3 eV too low, and that of an oxide of Al and Ti 1.5 eV too high. So a change in the barrier for electrons between insulators was no better than predicting none.", "caveats": ["By our own rule, a cell is partly crystallised if its cations' strongest Bragg peak is over half a perfect crystal's. Glassy ones have 0.15 to 0.4 of it, and some lie between.", "The hybrid's gaps of these glasses can miss those of real films by about 2 eV either way. Silica's is 9.9 eV against a measured 8.9 (Afanas'ev and Stesmans, 2000), and MgO's barriers on GaN are 2.3 eV for holes and 0.1 for electrons, against a measured 1.2 and 2.8 (Supardan and colleagues, 2019)."], "quench_ps": 13.8, "partly_crystallised": false, "density_g_cm3": 4.151, "optical_permittivity_zz": 3.018, "gap_ev": {"r2scan": 5.129, "hse06": 6.299, "dielectric_dependent_pbe0": 7.837, "dielectric_dependent_pbe0_with_vibrations": 7.383}, "cations": {"La": {"anions_around": 7.438, "median_bond_angstrom": 2.514}, "Si": {"anions_around": 4.0, "median_bond_angstrom": 1.627}}, "largest_force_left_ev_angstrom": 0.055, "structure_from_learned_potential": {"lattice_angstrom": [[11.735, 0.0, 0.0], [0.0, 11.735, 0.0], [0.0, 0.0, 11.735]], "sites_fractional": [["Si", 0.2982, 0.7362, 0.0457], ["La", 0.1578, 0.2649, 0.6542], ["O", 0.6288, 0.4552, 0.7047], ["Si", 0.5518, 0.5464, 0.3337], ["O", 0.166, 0.5366, 0.3013], ["O", 0.5304, 0.0976, 0.0529], ["Si", 0.4538, 0.1567, 0.9571], ["Si", 0.7245, 0.7277, 0.0521], ["Si", 0.8503, 0.2069, 0.5862], ["O", 0.8134, 0.0715, 0.9221], ["Si", 0.3019, 0.2704, 0.4187], ["O", 0.99, 0.5298, 0.8672], ["O", 0.474, 0.9264, 0.2982], ["O", 0.3761, 0.7838, 0.1497], ["O", 0.3079, 0.7574, 0.7509], ["O", 0.7125, 0.001, 0.7326], ["O", 0.191, 0.4172, 0.7838], ["O", 0.2286, 0.6244, 0.0772], ["O", 0.7784, 0.801, 0.9495], ["Si", 0.7161, 0.4975, 0.1195], ["O", 0.5953, 0.4407, 0.4101], ["O", 0.1174, 0.1054, 0.8058], ["O", 0.62, 0.6836, 0.6335], ["Si", 0.0372, 0.5308, 0.3515], ["O", 0.2745, 0.9735, 0.2342], ["Si", 0.9046, 0.6889, 0.4986], ["O", 0.1101, 0.9986, 0.6113], ["O", 0.7282, 0.8108, 0.1611], ["O", 0.7892, 0.3271, 0.577], ["O", 0.5631, 0.1373, 0.6378], ["O", 0.2165, 0.1734, 0.4726], ["Si", 0.4986, 0.6254, 0.9513], ["Si", 0.5228, 0.6738, 0.5328], ["La", 0.1319, 0.206, 0.0038], ["O", 0.5955, 0.6797, 0.0312], ["O", 0.1161, 0.631, 0.7239], ["Si", 0.1816, 0.7541, 0.7019], ["Si", 0.8632, 0.2911, 0.1029], ["O", 0.1068, 0.8528, 0.7735], ["La", 0.2694, 0.6183, 0.4561], ["La", 0.8287, 0.4007, 0.7854], ["Si", 0.6448, 0.5871, 0.7329], ["O", 0.2947, 0.7939, 0.3597], ["O", 0.8226, 0.582, 0.5153], ["O", 0.0171, 0.73, 0.9993], ["O", 0.0764, 0.8676, 0.1697], ["La", 0.668, 0.8767, 0.345], ["O", 0.0183, 0.9517, 0.9732], ["O", 0.484, 0.3385, 0.1399], ["Si", 0.5238, 0.3818, 0.017], ["La", 0.4587, 0.1395, 0.2266], ["O", 0.9887, 0.2944, 0.1566], ["O", 0.8402, 0.0093, 0.2963], ["O", 0.5079, 0.2847, 0.9214], ["La", 0.0338, 0.5362, 0.0716], ["La", 0.8014, 0.4293, 0.3978], ["O", 0.8722, 0.3206, 0.9701], ["La", 0.9187, 0.734, 0.8155], ["Si", 0.0749, 0.9898, 0.7447], ["O", 0.0022, 0.4197, 0.6818], ["La", 0.2688, 0.9514, 0.496], ["O", 0.7994, 0.1701, 0.1434], ["O", 0.3662, 0.2306, 0.6824], ["O", 0.0293, 0.6357, 0.4468], ["O", 0.7713, 0.0974, 0.5425], ["O", 0.651, 0.4387, 0.0114], ["O", 0.2901, 0.3823, 0.5013], ["O", 0.6229, 0.9331, 0.5377], ["O", 0.9333, 0.7663, 0.6113], ["O", 0.0136, 0.407, 0.4099], ["Si", 0.0826, 0.4975, 0.766], ["La", 0.9425, 0.9493, 0.4976], ["O", 0.2189, 0.8394, 0.9993], ["O", 0.8471, 0.1855, 0.729], ["O", 0.8525, 0.7891, 0.4144], ["O", 0.2598, 0.2835, 0.2866], ["O", 0.4469, 0.5609, 0.5523], ["Si", 0.0838, 0.8459, 0.0293], ["O", 0.4499, 0.5013, 0.991], ["La", 0.4727, 0.8357, 0.7383], ["La", 0.8485, 0.9671, 0.0759], ["O", 0.7895, 0.3928, 0.1708], ["La", 0.4957, 0.3627, 0.5718], ["O", 0.6396, 0.5465, 0.2236], ["La", 0.0493, 0.2214, 0.3383], ["O", 0.6424, 0.1008, 0.2978], ["O", 0.165, 0.3893, 0.0476], ["O", 0.4406, 0.7815, 0.5487], ["O", 0.9316, 0.9788, 0.7431], ["Si", 0.4369, 0.1169, 0.7032], ["O", 0.4191, 0.5525, 0.3061], ["O", 0.3954, 0.7148, 0.9485], ["Si", 0.7744, 0.1321, 0.2809], ["O", 0.9766, 0.1817, 0.5414], ["O", 0.1879, 0.7781, 0.5671], ["O", 0.0958, 0.0933, 0.1742], ["O", 0.8356, 0.2301, 0.3536], ["Si", 0.1329, 0.9769, 0.2352], ["O", 0.7689, 0.6013, 0.7882], ["O", 0.3261, 0.1735, 0.0068], ["La", 0.3052, 0.4497, 0.1674], ["O", 0.583, 0.6687, 0.4048], ["O", 0.4337, 0.229, 0.419], ["Si", 0.826, 0.0603, 0.7906], ["O", 0.942, 0.5487, 0.2555], ["O", 0.7926, 0.6027, 0.0692], ["O", 0.3856, 0.999, 0.6536], ["Si", 0.6608, 0.0406, 0.6083], ["O", 0.095, 0.9802, 0.3682], ["O", 0.4609, 0.0839, 0.8367], ["Si", 0.3596, 0.8615, 0.2603], ["O", 0.5437, 0.6309, 0.8213]]}, "structure_after_r2scan": {"lattice_angstrom": [[12.0, -0.069, 0.332], [-0.069, 11.283, 0.058], [0.332, 0.058, 11.971]], "sites_fractional": [["Si", 0.2987, 0.7389, 0.0377], ["La", 0.1477, 0.2546, 0.6453], ["O", 0.6241, 0.4506, 0.7061], ["Si", 0.5571, 0.5371, 0.3347], ["O", 0.1744, 0.5583, 0.3084], ["O", 0.4878, 0.0835, 0.0534], ["Si", 0.4415, 0.1576, 0.9521], ["Si", 0.7259, 0.7365, 0.0512], ["Si", 0.8515, 0.2061, 0.5833], ["O", 0.8025, 0.0693, 0.9211], ["Si", 0.3001, 0.27, 0.4255], ["O", 0.9676, 0.5309, 0.8735], ["O", 0.491, 0.9059, 0.2824], ["O", 0.3584, 0.7724, 0.1517], ["O", 0.3056, 0.7452, 0.7636], ["O", 0.7125, 0.9965, 0.7321], ["O", 0.1491, 0.387, 0.8386], ["O", 0.226, 0.6196, 0.0567], ["O", 0.7831, 0.8091, 0.9471], ["Si", 0.7276, 0.4951, 0.1199], ["O", 0.6011, 0.4296, 0.4099], ["O", 0.1136, 0.1044, 0.79], ["O", 0.6118, 0.6821, 0.6299], ["Si", 0.0425, 0.5542, 0.3471], ["O", 0.2972, 0.9759, 0.2494], ["Si", 0.9005, 0.6973, 0.5046], ["O", 0.1003, 0.9913, 0.6056], ["O", 0.732, 0.8189, 0.159], ["O", 0.7927, 0.3303, 0.574], ["O", 0.5623, 0.1331, 0.641], ["O", 0.2234, 0.1625, 0.4815], ["Si", 0.5081, 0.6329, 0.9558], ["Si", 0.5206, 0.6712, 0.5329], ["La", 0.1288, 0.2042, 0.9796], ["O", 0.5999, 0.6853, 0.0348], ["O", 0.1212, 0.6153, 0.7419], ["Si", 0.1861, 0.7426, 0.7141], ["Si", 0.8413, 0.2721, 0.0783], ["O", 0.1067, 0.8481, 0.7759], ["La", 0.2747, 0.6066, 0.4664], ["La", 0.8182, 0.3983, 0.7779], ["Si", 0.6435, 0.5881, 0.7283], ["O", 0.308, 0.7869, 0.3679], ["O", 0.8207, 0.5842, 0.5215], ["O", 0.0151, 0.7604, 0.003], ["O", 0.1076, 0.8774, 0.1668], ["La", 0.6743, 0.8755, 0.3495], ["O", 0.0469, 0.9895, 0.9869], ["O", 0.4744, 0.3325, 0.1427], ["Si", 0.527, 0.3786, 0.0246], ["La", 0.475, 0.1338, 0.2344], ["O", 0.955, 0.2073, 0.1079], ["O", 0.8377, 0.0138, 0.2779], ["O", 0.5206, 0.2806, 0.9282], ["La", 0.0276, 0.5553, 0.0702], ["La", 0.8057, 0.4374, 0.3967], ["O", 0.8416, 0.312, 0.9509], ["La", 0.915, 0.735, 0.811], ["Si", 0.0684, 0.9833, 0.7381], ["O", 0.0083, 0.4144, 0.688], ["La", 0.2705, 0.9468, 0.4987], ["O", 0.7488, 0.1778, 0.1421], ["O", 0.3666, 0.2333, 0.6852], ["O", 0.0239, 0.6528, 0.4467], ["O", 0.7715, 0.0956, 0.5412], ["O", 0.6536, 0.432, 0.0282], ["O", 0.2807, 0.3823, 0.5109], ["O", 0.6216, 0.9249, 0.5453], ["O", 0.9298, 0.7749, 0.6132], ["O", 0.0099, 0.4212, 0.3942], ["Si", 0.0691, 0.484, 0.7873], ["La", 0.951, 0.9633, 0.4814], ["O", 0.2293, 0.8468, 0.9864], ["O", 0.8481, 0.181, 0.723], ["O", 0.8484, 0.7986, 0.4221], ["O", 0.2594, 0.2959, 0.3009], ["O", 0.4479, 0.5513, 0.5527], ["Si", 0.0996, 0.8679, 0.0289], ["O", 0.4589, 0.5032, 0.9963], ["La", 0.4667, 0.8327, 0.7397], ["La", 0.8614, 0.9755, 0.0721], ["O", 0.8214, 0.3989, 0.1526], ["La", 0.5008, 0.3529, 0.5721], ["O", 0.6551, 0.5387, 0.2301], ["La", 0.0549, 0.2522, 0.2835], ["O", 0.6432, 0.0987, 0.3232], ["O", 0.122, 0.3808, 0.1245], ["O", 0.4373, 0.7791, 0.5511], ["O", 0.9296, 0.9698, 0.7584], ["Si", 0.433, 0.1147, 0.7053], ["O", 0.4292, 0.5395, 0.3058], ["O", 0.4081, 0.7257, 0.9511], ["Si", 0.7673, 0.1375, 0.2772], ["O", 0.9746, 0.1819, 0.5325], ["O", 0.1964, 0.764, 0.5811], ["O", 0.1475, 0.1107, 0.1685], ["O", 0.8381, 0.2384, 0.336], ["Si", 0.1607, 0.9884, 0.2335], ["O", 0.7658, 0.6062, 0.7735], ["O", 0.3152, 0.2001, 0.9736], ["La", 0.2994, 0.4546, 0.1722], ["O", 0.5837, 0.6638, 0.4057], ["O", 0.4295, 0.2298, 0.4191], ["Si", 0.8205, 0.0547, 0.7918], ["O", 0.9563, 0.5782, 0.2509], ["O", 0.7952, 0.6096, 0.0659], ["O", 0.378, 0.9968, 0.6552], ["Si", 0.6621, 0.0353, 0.6114], ["O", 0.1043, 0.9891, 0.3593], ["O", 0.4564, 0.0792, 0.8347], ["Si", 0.3702, 0.851, 0.2614], ["O", 0.5537, 0.6375, 0.8265]]}, "run_times": ["r²SCAN and HSE06 on the channel's crystal in our DFT code (8 atoms): 8 s on 16 vCPUs (Intel Xeon).", "melt, quench and vibrations of the glass with PET-MAD, 6 runs (112 atoms): 1,949 to 2,708 s each on 4 vCPUs (AMD EPYC).", "r²SCAN relaxation of the glass in our DFT code, 6 runs (112 atoms): 209 to 543 s each on 16 vCPUs (AMD EPYC).", "levels of the glass in our DFT code, once with HSE06 and twice with dielectric-dependent PBE0, 6 runs (112 atoms): 307 to 638 s each on 16 vCPUs (AMD EPYC).", "melt and quench of the insulator on the channel with PET-MAD, 10 runs (278 atoms): 649 to 1,363 s each on 16 vCPUs (AMD EPYC, Intel Xeon).", "r²SCAN relaxation of the stack in our DFT code, 10 runs (374 atoms): 213 to 959 s each on 16 vCPUs (AMD EPYC, Intel Xeon)."]}